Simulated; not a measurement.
{"material": "amorphous Ge₅₀Zn₄₀Al₁₀ oxide", "nominal_atomic_percent": {"Al": 3.92, "Ge": 19.61, "O": 60.78, "Zn": 15.69}, "how_its_cells_were_made": "The learned potential PET-MAD-S 1.6 cooled 6 melts of about 102 atoms (starting temperature 2900 to 3600 K) at 64 to 80 K/ps, with its pressure corrected to DFT's, to 45% of their starting temperature, and then to 300 K in a few ps. VASP, in r²SCAN+rVV10 without spin, then relaxed each glass's atoms and volume at 0 K. Springs kept the hot anions from pairing. So fast a quench leaves more disorder than a real glass has, and the composition may really crystallise or unmix.", "cells": 6, "density": {"method": "The volume that VASP's r²SCAN+rVV10 gave after the learned potential's quench.", "known_error": "It was 4% from the measured density (root mean square) in 45 oxide glasses and dense films.", "g_per_cm3": 4.76}, "thermal_conductivity": {"method": "Calculated by the harmonic theory of Allen and Feldman, in r²SCAN+rVV10 without spin, by our plane-wave PAW DFT code. That relaxed each cell's atoms again at its volume, to 0.003 eV/Å, and found its force constants by perturbation theory, at 500 eV and Γ. They were interpolated to 4×4×4 wavevectors, with the long-ranged forces of the Born charges. A mode's diffusivity sums its couplings to the others by the heat flux, and we gave that sum's delta function a Gaussian's standard deviation of 1.1 meV, which is four spacings of the lower half of the modes. The modes have Bose–Einstein statistics, and the structure is frozen at every temperature. Anharmonicity, the long free paths of sound waves, any electrons' heat and a film's interfaces are left out.", "known_error": "It usually reads low, and it failed its check on films. For about 55 bulk oxide glasses at room temperature, it gave a median 0.8 of the measured value, and 0.65 to 1.1 for eight in ten. About a quarter of those were measured as diffusivities, which we multiplied by our own heat capacities. For 19 oxide and nitride films the median was 0.8 too, but that range was 0.5 to 1.6, and it predicted the changes between one laboratory's films no better than assuming none. In–Zn and In–Ga–Zn oxides read 0.45 to 0.75, and no oxide of Hf or Zr could be checked. Other temperatures are nearly unchecked, and the cold values can be much lower still, as Si₃N₄'s was at 100 K.", "numerical_tests": "In tests on three to fourteen oxide cells each, other k-points, a higher cutoff or HSE06 moved the value at 300 K by under 2%. Twice the atoms moved Al₂O₃'s by 2%, and SiO₂'s by −1 ± 8%. VASP's force constants, with our own sum, agreed within 3% in two cells.", "cautions": ["Some of these results are doubtful; see the notes after them."], "at_300_k_w_per_m_k": 0.74, "its_standard_error_over_the_cells": 0.007, "by_cell_at_300_k_w_per_m_k": {"1": 0.74, "2": 0.708, "3": 0.754, "4": 0.75, "5": 0.755, "6": 0.732}, "thermal_diffusivity_at_300_k_mm2_per_s": 0.302, "by_temperature_w_per_m_k": {"100 K": 0.426, "150 K": 0.556, "200 K": 0.64, "250 K": 0.698, "300 K": 0.74, "400 K": 0.792, "500 K": 0.822, "600 K": 0.841}, "notes_on_the_results": {"cautions": ["In cell 5, some interpolated modes away from Γ are imaginary, and are left out.", "In cell 5, halving or doubling the Gaussian changes the value at 100 K by 15%."]}}, "minimum_thermal_conductivity": {"method": "Cahill and Pohl's formula, for comparison, with the speeds of sound from Voigt's averages of VASP's r²SCAN+rVV10 elastic constants. For those a learned potential proposed how the ions follow a strain.", "known_error": "For about 75 oxides and nitrides, the value at 300 K was a median 1.0 times the measured one, and 0.7 to 1.6 for eight in ten. Such cells' Young's moduli average about a fifth under the measured ones, so the speeds are probably a tenth low.", "longitudinal_and_transverse_speeds_km_per_s": [5.08, 2.65], "at_300_k_w_per_m_k": 0.96, "at_high_temperature_w_per_m_k": 1.1}, "thermodynamics": {"method": "Our harmonic sums over the same r²SCAN+rVV10 modes of our DFT code, at constant volume.", "known_error": "They weren't checked against measurements. They leave out anharmonicity, expansion, the glass transition and the configurational entropy.", "heat_capacity_j_per_g_k": {"100 K": 0.221, "150 K": 0.324, "200 K": 0.404, "250 K": 0.467, "300 K": 0.515, "400 K": 0.579, "500 K": 0.617, "600 K": 0.641}, "vibrational_entropy_at_300_k_j_per_k_and_mole_of_atoms": 19.5, "zero_point_energy_mev_per_atom": 73.5}, "vibrations": {"method": "Our sums over the same harmonic r²SCAN+rVV10 modes and Allen–Feldman diffusivities of our DFT code, with the cells pooled. A participation ratio is 1 where all atoms share a mode's energy equally.", "known_error": "They weren't checked against measurements. In four cells of various glasses, VASP's wavenumbers agreed within about 5 cm⁻¹ (root mean square). So small a cell describes the lowest band poorly, and overstates a localised mode's participation ratio.", "columns": ["per cent of the modes", "their mean diffusivity in mm²/s", "per cent of the conductivity at 300 K", "their mean participation ratio at Γ", "per cent of the infrared intensity at Γ, by the Born charges of every cell"], "by_wavenumber_per_cm": {"0 to 100": [9.3, 0.557, 23.3, 0.28, 1.1], "100 to 200": [19.1, 0.394, 32.8, 0.37, 4.4], "200 to 300": [16.8, 0.307, 20.9, 0.42, 9.6], "300 to 400": [12.2, 0.208, 9.3, 0.34, 10.9], "400 to 500": [9.4, 0.161, 4.7, 0.22, 13.6], "500 to 600": [9.4, 0.154, 3.8, 0.19, 15.1], "600 to 700": [6.1, 0.124, 1.6, 0.12, 13.4], "700 to 800": [8.4, 0.143, 2.0, 0.13, 18.7], "800 to 900": [7.0, 0.137, 1.3, 0.11, 10.1], "900 to 1000": [2.0, 0.062, 0.1, 0.05, 2.6], "1000 to 1100": [0.2, 0.04, 0.0, 0.01, 0.5]}}, "dielectric_response": {"method": "Perturbation theory in r²SCAN+rVV10 by our DFT code, on a shifted 2×2×2 mesh, with the ions' part from the harmonic modes at Γ. One soft mode can dominate that part in a cell, so these are medians over every cell.", "known_error": "These weren't themselves checked against measurements. In 356 oxide cells both constants were a median 2% above those of a method in VASP, whose static constant erred by about 25% against measured oxides. That one was 1.6 to 1.8 times too high for five of nine films with much La or Zr, and only 0.4 to 0.6 of the four highest measured constants, those of Nb₂O₅, SrTa₂O₆, LaLuO₃ and a bismuth borate.", "electronic_dielectric_constant": 3.4, "static_dielectric_constant": 10.7, "mean_born_charges_e": {"Al": 2.85, "Ge": 3.44, "O": -1.86, "Zn": 2.2}}, "run_times": ["r²SCAN+rVV10 relaxation, perturbation theory with a field and Allen–Feldman sums in our DFT code, 6 runs (102 atoms): 555 to 690 s each on 16 vCPUs (AMD EPYC)."]}